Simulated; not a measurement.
{"formula": "FeNi14Ru", "space_group": "Amm2", "property": "magnetic ground state among collinear orders", "method": {"name": "r²SCAN", "program": "dft", "known_error": "On metals of V to Ni other than oxides and halides in our tests, it told rightly whether a magnet has a net moment or is an antiferromagnet in 82 of 96, made strong magnets' net moments 14% too large on average, and gave moments to 13 of 22 that have no magnetic order. Its competing phases and elements may have used any of our builds. Put on one zero, their energies agreed within 0.13 meV per atom in nine of ten, but about one magnetic run in fifty ended in another state."}, "notes": ["The moments are spins alone, and a site's is that within a sphere whose radius is about 0.4 of its atom's shortest bond.", "A label such as Ni1 counts that element's sites, in the structure's order.", "Moments that are too large can reverse the polarisation's sign, as they do in iron.", "r²SCAN puts the magnetic metals Cr, Fe and Co too low in energy beside many of their compounds, so one that has been made can seem unstable, most of all where that element is among its competing phases.", "In our tests r²SCAN made most magnetic metals' net moments too large, a few by over half. A weak moment can be several times too large, and even a large one may not be real."], "caution": "Some of these results are doubtful; see the notes after them.", "structure": {"cell": {"a": 8.127, "b": 4.974, "c": 8.624}, "sites": [["Fe", "2a", 0, 0, 0], ["Ni", "2b", 0.5, 0, 0.1682], ["Ni", "2b", 0.5, 0, 0.6678], ["Ni", "4c", 0.2501, 0, 0.8364], ["Ni", "4c", 0.2528, 0, 0.3346], ["Ni", "4d", 0, 0.2483, 0.2492], ["Ni", "4e", 0.5, 0.2502, 0.9166], ["Ni", "8f", 0.2534, 0.2477, 0.0857], ["Ru", "2a", 0, 0, 0.4995]], "relaxed_in": "r²SCAN", "starting_structure": "a calculated one from the Alexandria database"}, "values": {"magnetic_order": "ferromagnetic", "kind_of_order_is_decided_in_this_method": true, "net_moment_μB_per_formula_unit": 14.44, "magnetisation_T": 0.97, "site_moments_μB": {"Fe": 3.09, "Ni1": 0.71, "Ni2": 0.82, "Ni3": 0.87, "Ni4": 0.8, "Ni5": 0.79, "Ni6": 0.82, "Ni7": 0.8, "Ru": 1.09}, "spin_polarisation_at_fermi_level_percent": -68, "list_of_orders": [{"order": "parallel spins", "energy_meV_per_magnetic_atom": 0}, {"order": "spins opposed in none of the Fe–Ru pairs at 2.49 Å, none at 4.31 Å and half of the Fe–Fe pairs at 8.12 Å", "energy_meV_per_magnetic_atom": 13.5}, {"order": "spins opposed in none of the Fe–Ru pairs at 2.49 Å, none at 4.31 Å and all of the Fe–Fe pairs at 8.12 Å", "energy_meV_per_magnetic_atom": 27}]}, "ground_state": {"method": "r²SCAN", "program": "dft", "energy_above_hull_meV_per_atom": 64}, "notes_on_the_results": {"notes": ["By their coarse meshes of k-points, the list's energies can be several meV off.", "The polarisation is averaged over about 0.1 eV, and is negative since it favours the minority spin.", "This is the lowest state found from nine collinear starts. The list's distances and energies, per Fe or Ni atom, are from rougher runs with fewer k-points, on the structure relaxed from parallel spins. With the two compared states relaxed and with the full k-points, the best other state of short period (spins opposed in none of the Fe–Ru pairs at 2.49 Å, none at 4.31 Å and all of Fe–Fe at 8.12 Å) lies 25 meV per Fe or Ni atom higher. An order that turns over less often, as with two layers up and two down, or unevenly, as with one spin in four, lies closer to parallel spins, at +12.9 meV per Fe or Ni atom with the full k-points, but isn't counted as the best other state. The list leaves out further states, from +55 up.", "The ground state leaves out spin–orbit coupling, which is strong on Ru, and can change or remove the moments, and with them the order and any gap."]}}